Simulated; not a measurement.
{"material": "amorphous Sc₀.₈Ga₀.₂O₁.₅ on InAlAs₂", "family": "amorphous insulators on silicon, germanium and other cubic channels", "design": {"channel": "InAlAs2", "host": "Sc", "guest": "Ga", "share": 0.2, "nitrogen": 0}, "what": "one periodic stack of amorphous Sc₀.₈Ga₀.₂O₁.₅ and InAlAs₂(001), with two interfaces", "formula": "Al24Ga12In24Sc48As40O102", "method": "A stack is periodic, with two abrupt interfaces on InAlAs₂(001), and has no native oxide, interlayer, hydrogen or fixed charge. Both of the channel's faces end in Al and In. The insulator has just enough extra anions to take the electrons of the faces' cut bonds. The channel is an unstrained, ordered cell of eight atoms, and not a random alloy. The insulator was melted and quenched between the faces by the learned potential PET-MAD, with every mass set to 25 u, under restraints that keep the channel whole, its back bonds free of anions, the anions apart and the film unpolarised. Then r²SCAN relaxed it for up to about eight steps at one k-point, with the channel's inner planes held, and lined up the two sides by the potentials at their atoms. The insulator's edges are medians over 6 cells of the glass alone, which PET-MAD quenched and r²SCAN relaxed. They are from PBE0 with 1/ε∞ of exact exchange, in one snapshot of PET-MAD's zero-point and 300 K vibrations. The channel's edges are HSE06's at r²SCAN's lattice, with the valence edge raised as spin–orbit coupling raises r²SCAN's. The code is our DFT code, but for the channel's lattice and spin–orbit shift and the glass's ε∞, which are VASP's.", "check_against_measurements": {"summary": "This method failed its check, against internal photoemission from one group on 12 channels and photoemission from seven groups on silicon. Between channels, a change in the insulator's conduction edge over the channel's valence edge was 0.68 eV off (root mean square), where 0.5 was allowed and predicting no change gives 0.70. A change of insulator was 0.69 eV off for electrons, against 0.64, and 0.87 for holes, against 0.92. Without silica, both were about twice as far off as predicting no change. Against internal photoemission, the conduction edges of insulators other than silica lay 0.5 eV too low on silicon, on average, and 0.5 eV too high on germanium. Barriers for holes were 0.7 eV too high on average, and Al₂O₃'s and HfO₂'s on silicon 0.9 to 2.3 eV too high. Nine of the alloy channels weren't compared, SiGe among them. The channel's gap, which the barrier for electrons subtracts, is unchecked, as are the density, the permittivity and the bonds.", "properties": {}}, "caveats": ["The potential feels no long-range field, and it sets where the ions near the interface end up, and so the interface's dipole. Melting eight pairs again in r²SCAN moved their mean barriers by up to 0.7 eV, and the standard errors leave that out.", "A stack has a gap if r²SCAN gives it over 0.3 eV at its one k-point. The others are averaged in, and the mean is unsound if they are the majority.", "By our own rule, a cell is partly crystallised if its cations' strongest Bragg peak is over half a perfect crystal's. Glassy ones have 0.15 to 0.4 of it, and some lie between.", "The hybrid's gaps of these glasses can miss those of real films by about 2 eV either way. Silica's is 9.9 eV against a measured 8.9 (Afanas'ev and Stesmans, 2000)."], "this_stack": {"electron_barrier_ev": 1.64, "hole_barrier_ev": 2.776, "r2scan_gap_at_one_k_point_ev": 1.908}, "mean_of_all_stacks": {"electron_barrier_ev": 1.588, "hole_barrier_ev": 2.828, "percent_with_a_gap": 100.0}, "partly_crystallised": false, "strongest_bragg_peak_of_the_cations": 0.323, "mean_atom_of_the_channel_faces": {"bonds_to_insulator_anions": 2.062, "bonds_to_insulator_cations": 0.25, "bonds_along_the_face": 0.0, "share_with_under_four_bonds": 0.062}, "largest_force_left_ev_angstrom": 0.1, "quench_ps": 13.8, "structure_from_learned_potential": {"lattice_angstrom": [[11.771, 0.0, 0.0], [0.0, 11.771, 0.0], [0.0, 0.0, 31.944]], "sites_fractional": [["Al", 0.0275, 0.9846, 0.4571], ["In", 0.204, 0.2273, 0.4642], ["Al", 0.0493, 0.5346, 0.469], ["In", 0.2564, 0.7491, 0.4562], ["Al", 0.5055, 0.0255, 0.4668], ["In", 0.7496, 0.2115, 0.4682], ["Al", 0.5342, 0.5175, 0.464], ["In", 0.751, 0.7433, 0.4581], ["As", 0.1065, 0.3787, 0.4178], ["As", 0.3818, 0.1378, 0.4173], ["As", 0.1255, 0.8661, 0.4083], ["As", 0.4036, 0.6261, 0.4153], ["As", 0.633, 0.3698, 0.4197], ["As", 0.8945, 0.1145, 0.4159], ["As", 0.6142, 0.8855, 0.4194], ["As", 0.9032, 0.6261, 0.4187], ["Al", 0.9971, 0.2511, 0.3696], ["In", 0.2596, 0.0092, 0.3683], ["Al", 0.9994, 0.7474, 0.3669], ["In", 0.2545, 0.5007, 0.3714], ["Al", 0.5041, 0.2546, 0.3712], ["In", 0.7506, 0.0007, 0.3692], ["Al", 0.5057, 0.7562, 0.3694], ["In", 0.7574, 0.5007, 0.3712], ["As", 0.1142, 0.125, 0.3224], ["As", 0.3858, 0.375, 0.3224], ["As", 0.1142, 0.625, 0.3224], ["As", 0.3858, 0.875, 0.3224], ["As", 0.6142, 0.125, 0.3224], ["As", 0.8858, 0.375, 0.3224], ["As", 0.6142, 0.625, 0.3224], ["As", 0.8858, 0.875, 0.3224], ["Al", 0.0, 0.0, 0.2764], ["In", 0.25, 0.25, 0.2764], ["Al", 0.0, 0.5, 0.2764], ["In", 0.25, 0.75, 0.2764], ["Al", 0.5, 0.0, 0.2764], ["In", 0.75, 0.25, 0.2764], ["Al", 0.5, 0.5, 0.2764], ["In", 0.75, 0.75, 0.2764], ["As", 0.1142, 0.375, 0.2303], ["As", 0.3858, 0.125, 0.2303], ["As", 0.1142, 0.875, 0.2303], ["As", 0.3858, 0.625, 0.2303], ["As", 0.6142, 0.375, 0.2303], ["As", 0.8858, 0.125, 0.2303], ["As", 0.6142, 0.875, 0.2303], ["As", 0.8858, 0.625, 0.2303], ["Al", 0.0, 0.25, 0.1842], ["In", 0.25, 0.0, 0.1842], ["Al", 0.0, 0.75, 0.1842], ["In", 0.25, 0.5, 0.1842], ["Al", 0.5, 0.25, 0.1842], ["In", 0.75, 0.0, 0.1842], ["Al", 0.5, 0.75, 0.1842], ["In", 0.75, 0.5, 0.1842], ["As", 0.1142, 0.125, 0.1382], ["As", 0.3858, 0.375, 0.1382], ["As", 0.1142, 0.625, 0.1382], ["As", 0.3858, 0.875, 0.1382], ["As", 0.6142, 0.125, 0.1382], ["As", 0.8858, 0.375, 0.1382], ["As", 0.6142, 0.625, 0.1382], ["As", 0.8858, 0.875, 0.1382], ["Al", 0.0063, 0.9929, 0.094], ["In", 0.2552, 0.2514, 0.0867], ["Al", 0.0016, 0.5031, 0.0936], ["In", 0.2421, 0.7581, 0.09], ["Al", 0.5003, 0.0014, 0.0865], ["In", 0.7453, 0.2524, 0.0947], ["Al", 0.4942, 0.5069, 0.091], ["In", 0.7408, 0.7536, 0.0886], ["As", 0.1183, 0.3944, 0.0445], ["As", 0.3946, 0.1328, 0.0346], ["As", 0.1013, 0.8746, 0.04], ["As", 0.3805, 0.6404, 0.0402], ["As", 0.6154, 0.3818, 0.0483], ["As", 0.8924, 0.1258, 0.0568], ["As", 0.6049, 0.8705, 0.0355], ["As", 0.889, 0.6248, 0.0482], ["Al", 0.9917, 0.2586, 0.0097], ["In", 0.2356, 0.0088, 0.995], ["Al", 0.9808, 0.7375, 0.9919], ["In", 0.219, 0.5502, 0.9949], ["Al", 0.5684, 0.2407, 0.9942], ["In", 0.7723, 0.0024, 0.0072], ["Al", 0.4406, 0.7778, 0.9831], ["In", 0.7858, 0.4679, 0.0063], ["O", 0.1323, 0.4786, 0.6752], ["Sc", 0.8185, 0.0968, 0.6165], ["O", 0.5295, 0.2751, 0.6547], ["O", 0.4344, 0.5085, 0.6257], ["Ga", 0.3197, 0.767, 0.72], ["Sc", 0.8631, 0.197, 0.853], ["O", 0.9369, 0.0326, 0.8539], ["O", 0.4053, 0.6498, 0.5451], ["Ga", 0.517, 0.4296, 0.6647], ["Sc", 0.3178, 0.0502, 0.546], ["O", 0.4727, 0.0799, 0.6497], ["O", 0.8824, 0.7855, 0.9554], ["O", 0.5055, 0.202, 0.8298], ["O", 0.7871, 0.3419, 0.8878], ["Sc", 0.2382, 0.6159, 0.5413], ["O", 0.3278, 0.1845, 0.7253], ["O", 0.737, 0.091, 0.6748], ["Sc", 0.3618, 0.214, 0.665], ["O", 0.1488, 0.9975, 0.9352], ["O", 0.0828, 0.2665, 0.5237], ["O", 0.3496, 0.557, 0.8304], ["O", 0.5848, 0.1431, 0.4874], ["Sc", 0.8939, 0.7778, 0.6489], ["Sc", 0.6212, 0.0701, 0.8516], ["Sc", 0.1992, 0.2951, 0.5683], ["O", 0.8842, 0.05, 0.9511], ["Sc", 0.3877, 0.9227, 0.6452], ["O", 0.6718, 0.0442, 0.5902], ["Sc", 0.7537, 0.0649, 0.76], ["O", 0.0157, 0.2121, 0.8978], ["O", 0.7454, 0.547, 0.9509], ["Sc", 0.0107, 0.1048, 0.5322], ["O", 0.109, 0.0467, 0.7462], ["Sc", 0.1099, 0.573, 0.7269], ["Sc", 0.4772, 0.2617, 0.5184], ["O", 0.7304, 0.5673, 0.8699], ["Sc", 0.9217, 0.356, 0.759], ["O", 0.19, 0.4421, 0.7692], ["O", 0.7465, 0.2517, 0.6168], ["O", 0.1648, 0.1777, 0.8134], ["O", 0.1268, 0.0729, 0.4819], ["O", 0.3894, 0.0411, 0.7836], ["O", 0.9679, 0.3237, 0.8225], ["Sc", 0.7665, 0.2237, 0.942], ["O", 0.1184, 0.7555, 0.8772], ["Sc", 0.2645, 0.4788, 0.6327], ["O", 0.0025, 0.5119, 0.5196], ["O", 0.7867, 0.755, 0.5232], ["O", 0.1618, 0.0977, 0.5778], ["O", 0.4574, 0.0066, 0.8734], ["O", 0.3401, 0.8728, 0.961], ["O", 0.3436, 0.7774, 0.8734], ["O", 0.4969, 0.7178, 0.9376], ["Sc", 0.7274, 0.2765, 0.6837], ["O", 0.0479, 0.3828, 0.596], ["O", 0.5189, 0.5192, 0.78], ["Ga", 0.0341, 0.1035, 0.9389], ["O", 0.6753, 0.4475, 0.6597], ["O", 0.1212, 0.6543, 0.7989], ["Sc", 0.0372, 0.872, 0.7336], ["Ga", 0.6527, 0.6813, 0.5392], ["O", 0.0619, 0.2758, 0.7264], ["O", 0.849, 0.7988, 0.87], ["O", 0.2586, 0.7876, 0.5195], ["O", 0.4117, 0.9031, 0.7132], ["O", 0.8797, 0.3675, 0.6804], ["O", 0.9359, 0.0234, 0.5801], ["Sc", 0.5725, 0.182, 0.6032], ["Sc", 0.205, 0.2663, 0.7616], ["O", 0.5848, 0.0527, 0.7356], ["O", 0.7456, 0.1153, 0.8929], ["Ga", 0.5965, 0.0194, 0.6786], ["O", 0.2396, 0.2994, 0.6329], ["O", 0.2521, 0.0443, 0.663], ["O", 0.6514, 0.9506, 0.8044], ["O", 0.8741, 0.3172, 0.9826], ["Sc", 0.4045, 0.6124, 0.894], ["Sc", 0.9716, 0.7315, 0.8314], ["O", 0.8172, 0.7457, 0.7013], ["O", 0.7803, 0.4174, 0.7935], ["O", 0.4686, 0.431, 0.5008], ["Sc", 0.6549, 0.4528, 0.9097], ["O", 0.4946, 0.4641, 0.888], ["Sc", 0.4833, 0.2011, 0.7648], ["Sc", 0.7017, 0.7972, 0.832], ["Sc", 0.276, 0.0158, 0.7295], ["Sc", 0.112, 0.6035, 0.9054], ["O", 0.3005, 0.2564, 0.8708], ["O", 0.567, 0.3331, 0.5671], ["O", 0.5684, 0.8833, 0.6498], ["O", 0.5508, 0.7204, 0.8514], ["O", 0.6162, 0.3167, 0.9494], ["O", 0.6236, 0.6254, 0.4841], ["O", 0.4421, 0.1451, 0.5666], ["Ga", 0.6518, 0.4449, 0.7637], ["O", 0.1666, 0.614, 0.6011], ["O", 0.2851, 0.448, 0.5654], ["O", 0.1445, 0.4623, 0.866], ["Sc", 0.9008, 0.8604, 0.5553], ["Ga", 0.1977, 0.5292, 0.8182], ["Sc", 0.85, 0.4615, 0.8482], ["O", 0.3554, 0.9138, 0.5842], ["O", 0.3707, 0.325, 0.7851], ["Sc", 0.2263, 0.7986, 0.8126], ["Sc", 0.0451, 0.3372, 0.6589], ["O", 0.6254, 0.5619, 0.5727], ["O", 0.0909, 0.171, 0.9858], ["O", 0.0454, 0.8606, 0.7987], ["Sc", 0.1377, 0.757, 0.6396], ["O", 0.2719, 0.5752, 0.931], ["O", 0.048, 0.9107, 0.6555], ["Sc", 0.9462, 0.3598, 0.5413], ["O", 0.0031, 0.1536, 0.6521], ["Sc", 0.8326, 0.9544, 0.8996], ["O", 0.9981, 0.7553, 0.5893], ["Sc", 0.2259, 0.8706, 0.9036], ["Sc", 0.4653, 0.498, 0.563], ["Sc", 0.8239, 0.6631, 0.9128], ["O", 0.8993, 0.6083, 0.6388], ["O", 0.79, 0.8486, 0.6069], ["O", 0.2102, 0.8551, 0.7475], ["O", 0.9517, 0.5154, 0.738], ["O", 0.7053, 0.5588, 0.7296], ["Sc", 0.3663, 0.4761, 0.7508], ["O", 0.846, 0.4667, 0.5729], ["Sc", 0.8352, 0.5334, 0.689], ["Ga", 0.1108, 0.0459, 0.6315], ["O", 0.3847, 0.4049, 0.696], ["Ga", 0.4894, 0.6636, 0.8021], ["O", 0.6648, 0.9061, 0.8856], ["O", 0.7446, 0.1508, 0.8122], ["O", 0.8598, 0.2193, 0.5206], ["Ga", 0.742, 0.7023, 0.7479], ["O", 0.3873, 0.7746, 0.7835], ["O", 0.4196, 0.9547, 0.5033], ["O", 0.6065, 0.3118, 0.7373], ["Sc", 0.4194, 0.3529, 0.847], ["O", 0.292, 0.781, 0.6608], ["O", 0.0633, 0.7225, 0.696], ["O", 0.8376, 0.2108, 0.7363], ["O", 0.9519, 0.5903, 0.8776], ["O", 0.0743, 0.6406, 0.9671], ["Ga", 0.6409, 0.8915, 0.5985], ["O", 0.3059, 0.2247, 0.5177], ["O", 0.5689, 0.8103, 0.5562], ["O", 0.6065, 0.7551, 0.7707], ["Sc", 0.5074, 0.9116, 0.7679], ["Sc", 0.3427, 0.0978, 0.8427], ["O", 0.2161, 0.9604, 0.8455], ["O", 0.8296, 0.7199, 0.7952], ["Sc", 0.7043, 0.4204, 0.5961], ["Sc", 0.4997, 0.8473, 0.8925], ["O", 0.8967, 0.9833, 0.7399], ["Sc", 0.0726, 0.0229, 0.8161], ["Sc", 0.9763, 0.124, 0.7145], ["O", 0.9539, 0.947, 0.5022], ["O", 0.2907, 0.617, 0.7285], ["Sc", 0.9842, 0.5703, 0.5872], ["Ga", 0.4077, 0.816, 0.5415], ["O", 0.6706, 0.1363, 0.9856], ["Sc", 0.1246, 0.291, 0.8612], ["O", 0.1767, 0.6008, 0.4802]]}, "structure_after_r2scan": {"lattice_angstrom": [[11.771, 0.0, 0.0], [0.0, 11.771, 0.0], [0.0, 0.0, 31.944]], "sites_fractional": [["Al", 0.019, 0.9829, 0.4569], ["In", 0.1975, 0.222, 0.4625], ["Al", 0.0388, 0.5327, 0.4696], ["In", 0.2488, 0.7443, 0.4561], ["Al", 0.4971, 0.0225, 0.4674], ["In", 0.74, 0.2082, 0.4691], ["Al", 0.525, 0.5128, 0.464], ["In", 0.7411, 0.7384, 0.4583], ["As", 0.1003, 0.3773, 0.4181], ["As", 0.3775, 0.1355, 0.4171], ["As", 0.1202, 0.8644, 0.4088], ["As", 0.3976, 0.6239, 0.4154], ["As", 0.6284, 0.3669, 0.4203], ["As", 0.8878, 0.1154, 0.4164], ["As", 0.6086, 0.8831, 0.4199], ["As", 0.8968, 0.6261, 0.419], ["Al", 0.9942, 0.2491, 0.3696], ["In", 0.2561, 0.0055, 0.3685], ["Al", 0.9965, 0.7456, 0.3669], ["In", 0.2504, 0.4974, 0.3717], ["Al", 0.5013, 0.2522, 0.3711], ["In", 0.7477, 0.9977, 0.3696], ["Al", 0.5023, 0.7537, 0.3695], ["In", 0.7542, 0.4977, 0.3715], ["As", 0.1142, 0.125, 0.3224], ["As", 0.3858, 0.375, 0.3224], ["As", 0.1142, 0.625, 0.3224], ["As", 0.3858, 0.875, 0.3224], ["As", 0.6142, 0.125, 0.3224], ["As", 0.8858, 0.375, 0.3224], ["As", 0.6142, 0.625, 0.3224], ["As", 0.8858, 0.875, 0.3224], ["Al", 0.0, 0.0, 0.2764], ["In", 0.25, 0.25, 0.2764], ["Al", 0.0, 0.5, 0.2764], ["In", 0.25, 0.75, 0.2764], ["Al", 0.5, 0.0, 0.2764], ["In", 0.75, 0.25, 0.2764], ["Al", 0.5, 0.5, 0.2764], ["In", 0.75, 0.75, 0.2764], ["As", 0.1142, 0.375, 0.2303], ["As", 0.3858, 0.125, 0.2303], ["As", 0.1142, 0.875, 0.2303], ["As", 0.3858, 0.625, 0.2303], ["As", 0.6142, 0.375, 0.2303], ["As", 0.8858, 0.125, 0.2303], ["As", 0.6142, 0.875, 0.2303], ["As", 0.8858, 0.625, 0.2303], ["Al", 0.0, 0.25, 0.1842], ["In", 0.25, 0.0, 0.1842], ["Al", 0.0, 0.75, 0.1842], ["In", 0.25, 0.5, 0.1842], ["Al", 0.5, 0.25, 0.1842], ["In", 0.75, 0.0, 0.1842], ["Al", 0.5, 0.75, 0.1842], ["In", 0.75, 0.5, 0.1842], ["As", 0.1142, 0.125, 0.1382], ["As", 0.3858, 0.375, 0.1382], ["As", 0.1142, 0.625, 0.1382], ["As", 0.3858, 0.875, 0.1382], ["As", 0.6142, 0.125, 0.1382], ["As", 0.8858, 0.375, 0.1382], ["As", 0.6142, 0.625, 0.1382], ["As", 0.8858, 0.875, 0.1382], ["Al", 0.0051, 0.9938, 0.0935], ["In", 0.2542, 0.2502, 0.0872], ["Al", 0.0021, 0.5017, 0.0937], ["In", 0.242, 0.7572, 0.0893], ["Al", 0.4997, 0.0003, 0.0859], ["In", 0.7444, 0.2535, 0.0952], ["Al", 0.4945, 0.5065, 0.0909], ["In", 0.7391, 0.7548, 0.0892], ["As", 0.1167, 0.3906, 0.0442], ["As", 0.3896, 0.1303, 0.0341], ["As", 0.098, 0.8722, 0.0396], ["As", 0.3792, 0.6384, 0.0385], ["As", 0.6111, 0.3785, 0.0487], ["As", 0.89, 0.1269, 0.0566], ["As", 0.6024, 0.8668, 0.0349], ["As", 0.8851, 0.6226, 0.0501], ["Al", 0.9863, 0.2587, 0.0089], ["In", 0.2312, 0.0046, 0.9933], ["Al", 0.9755, 0.7306, 0.9937], ["In", 0.2157, 0.5451, 0.9943], ["Al", 0.5605, 0.2364, 0.9958], ["In", 0.7682, 0.0015, 0.0083], ["Al", 0.4302, 0.7714, 0.9797], ["In", 0.7795, 0.4687, 0.0075], ["O", 0.1182, 0.4694, 0.6749], ["Sc", 0.8024, 0.0933, 0.6147], ["O", 0.514, 0.2685, 0.6564], ["O", 0.4199, 0.4984, 0.6264], ["Ga", 0.3053, 0.7633, 0.7195], ["Sc", 0.8419, 0.2001, 0.8533], ["O", 0.9118, 0.0332, 0.8503], ["O", 0.3915, 0.6469, 0.5467], ["Ga", 0.4999, 0.4225, 0.667], ["Sc", 0.3037, 0.0461, 0.5454], ["O", 0.4605, 0.0739, 0.6494], ["O", 0.8737, 0.7728, 0.9581], ["O", 0.4815, 0.1989, 0.8295], ["O", 0.7725, 0.3433, 0.8887], ["Sc", 0.2242, 0.6119, 0.5413], ["O", 0.3101, 0.1804, 0.7244], ["O", 0.7272, 0.0846, 0.6738], ["Sc", 0.3461, 0.2051, 0.6641], ["O", 0.1396, 0.9954, 0.9342], ["O", 0.0702, 0.2635, 0.5242], ["O", 0.3269, 0.5261, 0.8321], ["O", 0.5747, 0.1406, 0.4884], ["Sc", 0.8855, 0.7803, 0.6484], ["Sc", 0.5985, 0.0741, 0.8532], ["Sc", 0.1886, 0.2908, 0.5676], ["O", 0.874, 0.0443, 0.9507], ["Sc", 0.3771, 0.9174, 0.6448], ["O", 0.6555, 0.0407, 0.5891], ["Sc", 0.7347, 0.0701, 0.7637], ["O", 0.9946, 0.2056, 0.8977], ["O", 0.7291, 0.5449, 0.9527], ["Sc", 0.0002, 0.1025, 0.5319], ["O", 0.0904, 0.0385, 0.743], ["Sc", 0.0954, 0.5667, 0.725], ["Sc", 0.4649, 0.2585, 0.5185], ["O", 0.7116, 0.5655, 0.8717], ["Sc", 0.9046, 0.3541, 0.7603], ["O", 0.168, 0.4378, 0.7693], ["O", 0.7279, 0.2473, 0.6168], ["O", 0.1423, 0.1738, 0.8111], ["O", 0.1187, 0.0702, 0.4823], ["O", 0.3702, 0.0398, 0.7822], ["O", 0.9471, 0.321, 0.8225], ["Sc", 0.7569, 0.2252, 0.9433], ["O", 0.0984, 0.7552, 0.8806], ["Sc", 0.2493, 0.4735, 0.6321], ["O", 0.9922, 0.5119, 0.5207], ["O", 0.7743, 0.7523, 0.5237], ["O", 0.1479, 0.0934, 0.5777], ["O", 0.4328, 0.0027, 0.8726], ["O", 0.3321, 0.8696, 0.9581], ["O", 0.326, 0.7697, 0.869], ["O", 0.4824, 0.7118, 0.9335], ["Sc", 0.7093, 0.27, 0.6836], ["O", 0.0364, 0.3802, 0.5961], ["O", 0.5063, 0.5302, 0.7765], ["Ga", 0.0231, 0.0993, 0.9391], ["O", 0.6588, 0.4416, 0.6608], ["O", 0.1076, 0.6508, 0.8027], ["Sc", 0.0108, 0.8637, 0.7327], ["Ga", 0.6402, 0.6773, 0.5392], ["O", 0.0416, 0.2701, 0.7267], ["O", 0.8313, 0.802, 0.8722], ["O", 0.2471, 0.7841, 0.5193], ["O", 0.3956, 0.9035, 0.7123], ["O", 0.8641, 0.3573, 0.677], ["O", 0.9229, 0.0205, 0.5794], ["Sc", 0.5564, 0.1788, 0.6033], ["Sc", 0.1878, 0.2639, 0.7604], ["O", 0.5697, 0.0575, 0.7346], ["O", 0.7277, 0.1174, 0.8942], ["Ga", 0.5853, 0.0159, 0.6783], ["O", 0.2272, 0.2942, 0.6321], ["O", 0.2385, 0.0392, 0.6617], ["O", 0.6306, 0.9594, 0.8051], ["O", 0.8679, 0.3192, 0.9826], ["Sc", 0.3863, 0.6039, 0.8906], ["Sc", 0.9578, 0.7327, 0.8352], ["O", 0.8397, 0.7847, 0.709], ["O", 0.7649, 0.4264, 0.7926], ["O", 0.4585, 0.4277, 0.501], ["Sc", 0.6385, 0.4505, 0.9114], ["O", 0.4792, 0.4575, 0.8883], ["Sc", 0.4655, 0.205, 0.7644], ["Sc", 0.6907, 0.8069, 0.8314], ["Sc", 0.2568, 0.011, 0.728], ["Sc", 0.0933, 0.5998, 0.9073], ["O", 0.2754, 0.2515, 0.8699], ["O", 0.5521, 0.3304, 0.568], ["O", 0.5578, 0.8793, 0.6498], ["O", 0.5414, 0.7266, 0.8463], ["O", 0.6051, 0.3124, 0.9506], ["O", 0.6139, 0.6213, 0.4842], ["O", 0.4238, 0.1445, 0.5677], ["Ga", 0.6405, 0.4565, 0.7609], ["O", 0.152, 0.6095, 0.6015], ["O", 0.272, 0.4453, 0.5651], ["O", 0.114, 0.4562, 0.8674], ["Sc", 0.8888, 0.8583, 0.5546], ["Ga", 0.174, 0.5187, 0.8198], ["Sc", 0.8316, 0.466, 0.8492], ["O", 0.341, 0.9099, 0.584], ["O", 0.3521, 0.3226, 0.7847], ["Sc", 0.2107, 0.7956, 0.8101], ["Sc", 0.0306, 0.3292, 0.658], ["O", 0.6125, 0.5586, 0.573], ["O", 0.0835, 0.1713, 0.9841], ["O", 0.0287, 0.8536, 0.7977], ["Sc", 0.1282, 0.7547, 0.6388], ["O", 0.258, 0.5687, 0.929], ["O", 0.0325, 0.9068, 0.6549], ["Sc", 0.9352, 0.358, 0.5417], ["O", 0.9891, 0.1481, 0.652], ["Sc", 0.8148, 0.9615, 0.8981], ["O", 0.9839, 0.7519, 0.59], ["Sc", 0.2117, 0.8693, 0.9008], ["Sc", 0.452, 0.4943, 0.5635], ["Sc", 0.8038, 0.6646, 0.9154], ["O", 0.8787, 0.6107, 0.6402], ["O", 0.7784, 0.85, 0.6072], ["O", 0.1921, 0.8483, 0.7463], ["O", 0.9361, 0.5093, 0.7355], ["O", 0.7005, 0.5736, 0.7272], ["Sc", 0.3489, 0.4774, 0.7534], ["O", 0.8341, 0.462, 0.5747], ["Sc", 0.8201, 0.5191, 0.6865], ["Ga", 0.0959, 0.0419, 0.6311], ["O", 0.3691, 0.4032, 0.6987], ["Ga", 0.497, 0.6776, 0.7941], ["O", 0.6452, 0.91, 0.8848], ["O", 0.7173, 0.1613, 0.8142], ["O", 0.8481, 0.2166, 0.5219], ["Ga", 0.7479, 0.7129, 0.7468], ["O", 0.3774, 0.772, 0.7802], ["O", 0.4094, 0.9528, 0.5036], ["O", 0.5904, 0.321, 0.7371], ["Sc", 0.395, 0.3521, 0.848], ["O", 0.2824, 0.7755, 0.6605], ["O", 0.0552, 0.7151, 0.6933], ["O", 0.8159, 0.213, 0.7367], ["O", 0.9322, 0.5927, 0.8799], ["O", 0.0697, 0.6343, 0.9696], ["Ga", 0.6283, 0.8881, 0.5981], ["O", 0.2934, 0.2213, 0.5171], ["O", 0.5563, 0.8063, 0.5563], ["O", 0.6063, 0.7695, 0.7658], ["Sc", 0.4906, 0.9197, 0.7665], ["Sc", 0.3198, 0.0949, 0.8412], ["O", 0.1949, 0.9564, 0.8427], ["O", 0.8168, 0.7162, 0.7983], ["Sc", 0.6895, 0.4162, 0.5967], ["Sc", 0.4814, 0.8437, 0.8895], ["O", 0.8827, 0.9936, 0.7495], ["Sc", 0.0471, 0.0193, 0.8115], ["Sc", 0.9551, 0.1222, 0.7149], ["O", 0.945, 0.9439, 0.5018], ["O", 0.2718, 0.614, 0.7288], ["Sc", 0.9694, 0.5676, 0.5884], ["Ga", 0.3951, 0.8125, 0.5415], ["O", 0.6657, 0.1352, 0.9873], ["Sc", 0.102, 0.2852, 0.8607], ["O", 0.1669, 0.5977, 0.4801]]}, "definitions": "The barrier for holes is the channel's valence edge less the insulator's, and that for electrons is the insulator's conduction edge less the channel's. By our own rule, the glass's valence edge passes over one filled level for every 20 anions, which in oxides usually puts it 0.2 to 0.7 eV under the highest, and with nitrogen can put it further. Its conduction edge passes over up to as many empty levels that are spread over fewer than ten atoms.", "run_times": ["r²SCAN and HSE06 on the channel's crystal in our DFT code (8 atoms): 322 s on 16 vCPUs (Intel Xeon).", "melt, quench and vibrations of the glass with PET-MAD, 6 runs (110 atoms): 1,062 to 2,281 s each on 4 vCPUs (AMD EPYC, Intel Xeon).", "r²SCAN relaxation of the glass in our DFT code, 6 runs (110 atoms): 134 to 514 s each on 16 vCPUs (AMD EPYC, Intel Xeon).", "levels of the glass in our DFT code, once with HSE06 and twice with dielectric-dependent PBE0, 6 runs (110 atoms): 284 to 524 s each on 16 vCPUs (AMD EPYC, Intel Xeon).", "melt and quench of the insulator on the channel with PET-MAD, 10 runs (250 atoms): 617 to 1,292 s each on 16 vCPUs (AMD EPYC, Intel Xeon).", "r²SCAN relaxation of the stack in our DFT code, 10 runs (250 atoms): 325 to 581 s each on 16 vCPUs (AMD EPYC, Intel Xeon)."]}